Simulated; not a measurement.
{"formula": "LiCaYBr6", "space_group": "P-31c", "property": "effective masses", "method": {"name": "r²SCAN+rVV10 without spin–orbit coupling or phonons, as the bare bands' conductivity masses, averaged over each edge's carriers at 300 K", "program": "The DFT code and BoltzTraP2 26.3.1", "known_error": "In our tests against HSE06 with spin–orbit coupling, r²SCAN's mean masses were 8% off for the electrons of 12 semiconductors and 13% off for the holes of nine, which were mostly too light."}, "notes": ["A carrier's mass is the harmonic mean over directions.", "The distance to the next band is the least at one k-point, among the states within 0.1 eV of the edge.", "The remaining notes are on the crystal's structure and ground state.", "The gap of a halide in r²SCAN+rVV10 is typically 25 to 35% too narrow, by our tests."], "structure": {"cell": {"a": 6.932, "c": 12.756}, "sites": [["Li", "2c", "1/3", "2/3", 0.25], ["Ca", "2b", 0, 0, 0], ["Y", "2d", "2/3", "1/3", 0.25], ["Br", "12i", 0.0074, 0.3499, 0.127]], "relaxed_in": "r²SCAN+rVV10", "starting_structure": "a calculated one from the Alexandria database"}, "values": {"electron_mass_mₑ": 1.6, "electron_masses_by_direction_mₑ": {"in the ab plane": 1.4, "along c": 2.8}, "electron_density_of_states_mass_mₑ": 3.4, "effective_density_of_conduction_states_at_300_K_per_cm3": 1.6e+20, "conduction_bottom_at": "M", "distance_to_the_next_conduction_band_eV": 0.0, "hole_mass_mₑ": 1.8, "hole_masses_by_direction_mₑ": {"in the ab plane": 6.7, "along c": 0.71}, "hole_density_of_states_mass_mₑ": 2.6, "effective_density_of_valence_states_at_300_K_per_cm3": 1e+20, "valence_top_at": "Γ", "distance_to_the_next_valence_band_eV": 0.05}, "ground_state": {"method": "r²SCAN+rVV10", "program": "dft", "energy_above_hull_meV_per_atom": 9, "magnetic_order": "none"}, "run_times": {"this_property": ["r²SCAN+rVV10 single point with band energies, 5 runs (18 atoms, 32 k-points): from 10 s (bands at 24 k-points) to 48 s (bands at 320 k-points) on 16 vCPUs, summing to 2.1 min.", "BoltzTraP2, band interpolation and Boltzmann transport (18 atoms, 16 bands, 306 irreducible k-points): 7 s on 4 vCPUs (AMD EPYC).", "Together these used 35 vCPU-minutes."]}}